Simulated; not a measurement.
{"formula": "Zn3Ga2Cr12S24", "space_group": "I-4m2", "property": "lattice thermal conductivity", "of": {"temperature_K": 600}, "method": {"name": "the phonons' Boltzmann equation with three-phonon, four-phonon and isotope scattering but none by spins, and wave-like tunnelling between branches, on forces from r²SCAN", "program": "The DFT code, phono3py 4.13 and FourPhonon 1.3, with our own scripts for the force constants", "known_error": "In our test of r²SCAN near 300 K on 44 crystals that are bonded in three dimensions, it lay typically 13% above single crystals' measured values and 50% above polycrystals', and one in ten was off by a factor of 2. None of those was a metal or a magnet, or held hydrogen."}, "notes": ["The crystal is taken as perfectly ordered, and any mixing of its elements on one kind of site, as in a solid solution, would usually lower the conductivity, and greatly if their masses differ widely.", "The conductivity is a mean over directions, for the perfect lattice as it is at 0 K, whether or not that survives to this temperature.", "The force constants were fitted to the forces in 36 randomly displaced supercells, with Born charges found by perturbation theory with PBEsol+U, on the crystal as relaxed in that, with a U of 2.8 eV on Cr.", "The forces are those of the ferrimagnetic state that was calculated, at 0 K. Heat that the spins carry is left out, and so is their scattering of phonons. That scattering would lower the lattice's part, above all where the spins are disordered. In our test at 300 K, MnF₂, MnO and MnTe, and NiO and Fe₂O₃ with a U, came out at 0.7 to 1.4 times their measured conductivities, but Cr₂O₃ at 3.4 times.", "The strongest bonds set the cubic forces' share, which says little of a loosely held atom.", "The carriers' medians are weighted by the heat that each mode carries, and that of the free path needn't be the product of the other two. These medians follow whichever modes still carry the heat, so more scattering can raise them.", "Branches are counted from the lowest at each wavevector.", "The phonons' mesh has 150 wavevectors, and a listed mode's share of the heat is that of all its equivalent wavevectors together. The modes nearest Γ also stand for the longer waves that the mesh misses, so their shares, and those of the lowest frequencies, depend on the mesh.", "Tunnelling between branches is in the conductivity, and is left out of the shares of the heat and of the medians.", "An element's sites are numbered in the order in which the structure lists them.", "The heat capacity and the diffusivity too are the vibrations' alone.", "Wavevectors q are in the reciprocal axes of the conventional cell.", "The remaining notes are on the crystal's structure and ground state.", "r²SCAN can choose the wrong magnetic order, or give one to a crystal that really has none."], "caution": "The crystal's structure or ground state is in some doubt; see the notes after the results.", "structure": {"cell": {"a": 7.064, "c": 29.914}, "sites": [["Zn", "2a", 0, 0, 0], ["Zn", "4f", 0, 0.5, 0.0826], ["Ga", "4e", 0, 0, 0.3305], ["Cr", "8i", 0.2376, 0, 0.7932], ["Cr", "8i", 0.2478, 0, 0.126], ["Cr", "8i", 0.2503, 0, 0.4579], ["S", "8i", 0.2302, 0, 0.5381], ["S", "8i", 0.2302, 0, 0.8728], ["S", "8i", 0.2313, 0, 0.2046], ["S", "8i", 0.2645, 0, 0.3766], ["S", "8i", 0.268, 0, 0.7117], ["S", "8i", 0.2698, 0, 0.0446]], "relaxed_in": "r²SCAN", "starting_structure": "a guess, made by putting other elements into another crystal's structure, and relaxing or resizing it with learned potentials"}, "values": {"conductivity_W_per_m_K": 7.5, "conductivity_by_axis_W_per_m_K": {"a": 8.1, "b": 8.1, "c": 6.5}, "isotopically_pure_conductivity_W_per_m_K": 7.6, "conductivity_in_100_nm_grains_W_per_m_K": 3.9, "conductivity_by_axis_within_one_100_nm_grain_W_per_m_K": {"a": 4.4, "b": 4.4, "c": 2.9}, "frequency_below_which_heat_is_carried_in_100_nm_grains_cm-1": {"50%": 70, "90%": 144}, "percent_of_heat_by_the_lowest_three_branches_in_100_nm_grains": 55, "lattice_thermal_diffusivity_mm2_per_s": 3.4, "isochoric_heat_capacity_MJ_per_m3_K": 2.2, "heat_carriers": {"median_free_path_nm": 100, "median_speed_km_per_s": 3.3, "median_lifetime_ps": 23, "percent_of_heat_capacity_that_carries_half_the_heat": 0.47}, "frequency_below_which_heat_is_carried_cm-1": {"50%": 58, "90%": 96}, "percent_of_heat_by_frequency_cm-1": {"0 to 20": 7, "20 to 40": 25, "40 to 60": 21, "60 to 80": 26, "80 to 100": 11, "100 to 120": 3, "120 to 140": 1, "140 to 160": 2, "over 160": 4}, "percent_of_heat_by_branch": {"1": 22, "2": 31, "3": 18, "4": 6, "5": 9, "6": 3, "7 to 123": 10}, "modes_that_carry_the_most_heat": [{"branch": 2, "at": "q = (1/5, 0, 1/3)", "equivalent_wavevectors": 8, "frequency_cm-1": 34, "speed_km_per_s": 3.3, "lifetime_ps": 59, "percent_of_heat": 5.5}, {"branch": 3, "at": "q = (1/5, 0, 1/3)", "equivalent_wavevectors": 8, "frequency_cm-1": 63, "speed_km_per_s": 5.8, "lifetime_ps": 19, "percent_of_heat": 5.2}, {"branch": 2, "at": "q = (1/5, 0, 0)", "equivalent_wavevectors": 4, "frequency_cm-1": 34, "speed_km_per_s": 3.5, "lifetime_ps": 80, "percent_of_heat": 4.8}, {"branch": 3, "at": "q = (1/5, 0, 0)", "equivalent_wavevectors": 4, "frequency_cm-1": 58, "speed_km_per_s": 5.8, "lifetime_ps": 23, "percent_of_heat": 3.8}, {"branch": 2, "at": "q = (0, 0, 1/3)", "equivalent_wavevectors": 2, "frequency_cm-1": 13, "speed_km_per_s": 3.5, "lifetime_ps": 470, "percent_of_heat": 3.7}, {"branch": 1, "at": "q = (0, 0, 1/3)", "equivalent_wavevectors": 2, "frequency_cm-1": 13, "speed_km_per_s": 3.5, "lifetime_ps": 470, "percent_of_heat": 3.7}, {"branch": 5, "at": "q = (1/5, 0, 2/3)", "equivalent_wavevectors": 8, "frequency_cm-1": 74, "speed_km_per_s": 5.7, "lifetime_ps": 17, "percent_of_heat": 3.4}, {"branch": 2, "at": "q = (1/5, 1/5, 1/3)", "equivalent_wavevectors": 8, "frequency_cm-1": 50, "speed_km_per_s": 3.4, "lifetime_ps": 47, "percent_of_heat": 3.4}], "heat_capacity_weighted_anharmonic_linewidth_percent_of_frequency": 1.3, "cubic_forces_at_classical_thermal_displacements_percent_of_harmonic": 22, "four_phonon_percent_of_heat_carrying_phonons_scattering": 7, "tunnelling_percent_of_conductivity": 6}, "ground_state": {"method": "r²SCAN", "program": "dft", "energy_above_hull_meV_per_atom": 0, "magnetic_order": "ferrimagnetic", "kind_of_order_is_decided_in_this_method": false}, "notes_on_the_results": {"notes": ["The conductivity would be 7% higher without four-phonon scattering, and unchanged in the relaxation-time approximation.", "Our own correction for the longest sound waves, which phono3py's mesh samples poorly, gives 8% of the conductivity.", "The grains' walls are taken to scatter every phonon. The conductivity in grains includes 0.43 W/(m K) of tunnelling, which was calculated again with the walls' scattering added to the modes' widths. The values by axis within one grain include tunnelling.", "Tunnelling isn't calculated again for the mean values without four-phonon scattering and with one isotope of each element, but is held at 0.43 W/(m K).", "By the fitted force constants, the lowest optical mode at Γ is 70 cm⁻¹, moving the atoms mostly perpendicular to c, with 38% of its kinetic energy on S (11% on S2), 33% on Cr (19% on Cr2), 18% on Zn (14% on Zn2) and 10% on Ga; and the lowest mode of the waves that double the cell, at the zone-boundary point q = (0, 0, 1), is 38 cm⁻¹, moving the atoms mostly perpendicular to c, with 42% of its kinetic energy on S (12% on S1 and 12% on S6), 34% on Cr (20% on Cr3 and 11% on Cr2) and 19% on Zn (12% on Zn2). Under 40 cm⁻¹ the fit can be off by tens of cm⁻¹, and can hide a weak instability. A mode can be low because its atoms are heavy, so these shares needn't show which atom is held most loosely.", "A separate calculation of its harmonic spectrum, by frozen waves, found no imaginary mode at its own wavevectors.", "The remaining notes are on the crystal's structure and ground state.", "The magnetic order is undecided, since the lowest states are too close to rank with confidence.", "The gap depends on the order: in r²SCAN and on the same k-points, another state, with opposed spins and no net moment, has a gap that is 0.44 eV wider.", "Without a U, the gap in r²SCAN of a compound with moments on an open d shell can be several times too narrow."]}, "run_times": {"this_property": ["Drawing of randomly displaced supercells: 3 s on 4 vCPUs (Intel Xeon).", "r²SCAN single point, 40 runs (spin-polarised): from 25 s (123 atoms, 2 k-points) to 9.8 min (205 atoms, 8 k-points) on 16 vCPUs, summing to 64 min.", "PBEsol+U single point (41 atoms, 25 k-points, spin-polarised): 29 s on 4 vCPUs (AMD EPYC).", "PBEsol+U single point, 2 runs (41 atoms, spin-polarised): 30 s (64 k-points) and 46 s (72 k-points) on 16 vCPUs (Intel Xeon).", "PBEsol+U relaxation (41 atoms, 25 k-points, spin-polarised, 5 steps): 41 s on 16 vCPUs (AMD EPYC).", "PBEsol+U single point with band energies, 2 runs (41 atoms, 64 k-points, spin-polarised): 58 s (bands at 50 k-points) and 64 s (bands at 13 k-points) on 16 vCPUs.", "PBEsol+U DFPT permittivity and Born charges with their ground state (41 atoms, 75 k-points, further k-points of its own for the field's response, spin-polarised): 6.4 min on 16 vCPUs (Intel Xeon).", "phono3py and FourPhonon, phonon Boltzmann transport with three-phonon scattering and randomly sampled four-phonon processes, after a fit of force constants to given forces (41 atoms, 150 three-phonon q-points): 8.9 min on 16 vCPUs (AMD EPYC).", "Together these used 22 vCPU-hours."]}}